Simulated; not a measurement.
{"formula": "Sr3CuFe2O9", "space_group": "P-3m1", "property": "magnetic moments under pressure", "method": {"name": "r²SCAN+U (U = 2.5 eV on Fe), from cells of slightly less and more volume with the shape and atoms relaxed, at 0 K", "program": "dft", "known_error": "In our tests of r²SCAN on three strongly magnetic metals, the net moment's fall with pressure was within 12% of the measured one in two of them, but three times too small in YFe₂, and in 29 crystals whose d ln m/d ln V was 1 or more, another meta-GGA found no magnetic order in half, and typically differed by a factor of two in the rest."}, "notes": ["The remaining notes are on the crystal's structure and ground state.", "r²SCAN binds monovalent Cu in oxides too weakly against divalent Cu and the metal, by about 0.1 eV for each Cu atom in our test against measurement. So it makes Cu₂O unstable against CuO and Cu, though the real one is stable.", "r²SCAN+U can choose the wrong magnetic order, or give one to a crystal that really has none."], "caution": "The crystal's structure or ground state is in some doubt; see the notes after the results.", "structure": {"cell": {"a": 5.428, "c": 6.637}, "sites": [["Sr", "1a", 0, 0, 0], ["Sr", "2d", "1/3", "2/3", 0.3345], ["Cu", "1b", 0, 0, 0.5], ["Fe", "2d", "1/3", "2/3", 0.8298], ["O", "3e", 0.5, 0, 0], ["O", "6i", 0.1676, 0.8324, 0.67]], "relaxed_in": "r²SCAN+U (U = 2.5 eV on Fe)", "starting_structure": "a calculated one from the Alexandria database"}, "values": {"log_moment_slope_with_log_volume": 0.57, "hydrostatic_bulk_modulus_GPa": 153}, "ground_state": {"method": "r²SCAN+U", "program": "dft", "energy_above_hull_meV_per_atom": 48, "magnetic_order": "antiferromagnetic"}, "notes_on_the_results": {"notes": ["With 2% less and more volume (steps of 0.02 in ln V), and the shape and atoms relaxed, in the same magnetic order, the pressure changes by +3.22 and −2.91 GPa, which is a bulk modulus of 153 GPa. Each 1% of volume changes a by 0.34% and c by 0.33%.", "The integral of the spin density's size, which is 0.58 μB per atom, changes by −1.14% when squeezed and by +1.15% when stretched, so d ln m/d ln V is 0.57.", "The remaining notes are on the crystal's structure and ground state.", "The crystal comes out as a metal with its U, which suits insulators: a U favours moments, and an order of charges or orbitals that would open a gap can be missed."]}, "run_times": {"this_property": ["r²SCAN+U relaxation in a fixed cell, 5 runs (30 atoms, 243 k-points, spin-polarised): from 37 s (3 steps) to 65 s (4 steps) on 16 vCPUs (AMD EPYC), summing to 4.0 min."]}}